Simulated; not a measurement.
{"material": "perovskite SrTiO₃ with 1 Zn for Ti and 1 O vacancy in 8 formula units, in the lowest arrangement found, stress-free", "wanted": "its permittivity, soft modes and gap, as a capacitor's dielectric", "series": ["perovskite SrTiO₃ with 1 M for Ti and 1 O vacancy in 8 formula units, in the lowest arrangement found, stress-free: M changes", "perovskite SrTiO₃ with n times 1 Zn for Ti and 1 O vacancy, in the lowest arrangement found, stress-free: the share changes", "perovskite SrTiO₃ with 1 Zn for Ti in 8 formula units, made neutral, in the lowest arrangement found, stress-free: what makes it neutral changes", "perovskite ATiO₃ with 1 Zn for Ti and 1 O vacancy in 8 formula units, in the lowest arrangement found, stress-free: A changes", "perovskite SrMO₃ with 1 Zn for M and 1 O vacancy in 8 formula units, in the lowest arrangement found, stress-free: M changes"], "method": "Plane-wave PAW DFT in VASP 6.6.1 (a patched build, r10), at 0 K and without spin, in a neutral periodic cell, Sr₈Ti₇ZnO₂₃. It has a cutoff of 600 eV, mostly the GW potentials, a correction for Pulay stress, and 8 k-points, moved a quarter of a step off Γ. The learned potential PET-MAD relaxed all 3 distinct arrangements of the added and missing atoms. It then searched for distortions from 40 shaken starts, and PBEsol relaxed its lowest minimum. Each functional relaxed the atoms and the lattice itself, and went on downhill wherever a vibration at Γ was unstable, alone or with a strain, whose stiffness was taken from the learned potential. So only distortions with this cell's period were tried. Force constants are by central differences: along all 114 directions in PBEsol, and along the soft and polar ones (20 in r²SCAN+rVV10 and 28 in the LDA) in the others, with PBEsol's between the rest. Optical permittivities and Born charges are by perturbation theory, which VASP doesn't have for meta-GGAs. So each permittivity that is labelled r²SCAN+rVV10 has that functional's structure and forces, but PBEsol's optical part and Born charges on that structure. For fields of 1 MV/cm, the atoms are relaxed at fixed strain under the field's forces on their zero-field Born charges, with the symmetry that the field leaves. Gaps are on a finer mesh through Γ. A hybrid's is for the r²SCAN+rVV10 structure, as PBEsol's gap there plus the hybrid's change from it on a coarse mesh. The dielectric-dependent hybrid is PBE0 with its share of exact exchange set to 1 over PBEsol's mean optical permittivity there. In r²SCAN+rVV10 the force on an atom of Zn has a numerical ripple as it crosses the real-space grid. That was measured by sliding the whole crystal rigidly, at one k-point, and taken off the force constants, though some of it remains in the structure and in the values in a field. ", "definitions": "Permittivities are relative and at fixed strain, for one domain with classical ions at 0 K, and have no part from moving walls, hopping defects or carriers. a, b and c are the conventional axes of the ideal perovskite structure, as this cell deforms them. Where it shears them, values along a, b and c are along the three perpendicular directions that lie nearest to them. A mean is a third of the trace. A numerical range is for every force constant being 0.1 eV/Å² stiffer or softer, and a permittivity is given as over a value where a direction that carries a dipole is too flat to resolve. The permittivity between two fields is the change in electric displacement over the change in field, each applied to the relaxed cell. An axis's soft mode is the lowest transverse vibration that gives at least a tenth of the ions' permittivity along it, or else the one that gives most. Where several give about a tenth, a slight change in the forces can change which that is. A negative frequency is an imaginary one. A polar distortion is one that allows a polarisation which the ions on their ideal sites wouldn't, and may be only a dopant's off-centring. Shifts are from the nearest ideal sites, less the anions' mean shift. Their polarisation has no part from the electrons, and includes that of the atoms that move around a dopant or vacancy, which isn't ferroelectricity. Space groups hold within 0.012 Å, and coordinations are Hoppe's effective ones. A cell's framework is the bonds of the cations on Ti's sites, up to 1.3 times each one's mean length. The cell counts as its phase while it keeps most of the ideal framework's bonds, gains few others, and keeps roughly its shape, so it may be tilted, distorted, or rebuilt around a dopant.", "known_errors": ["Against measurements, where the first method is judged by marks that were set beforehand. In these checks alone, a cell with any polar distortion counts as having a 1/ε of 0, since none of the measured crystals is ferroelectric.", "1/ε of titanates and KTaO₃ at room temperature, in r²SCAN+rVV10, PBEsol and the LDA: 5 values are off by a mean 46%, 61% and 32%, or with signs −43%, −61% and −12% (mark 20%). That misses. Scored again afterwards, with each polar cell's own permittivity: 5 values are off by a mean 36%, 42% and 32%, or with signs −33%, −41% and −12%.", "1/ε of rutile, titanates and BaZrO₃ under 50 K, in r²SCAN+rVV10, PBEsol and the LDA: 6 values are off by a mean 32%, 49% and 31%, or with signs −27%, −49% and −2.7% (mark 20%). That misses.", "1/ε between undoped oxides or their axes, in r²SCAN+rVV10, PBEsol and the LDA: 20 changes are off by 23%, 24% and 26% of their mean size (mark 50%); the sign is right in 20, 20 and 20 of 20 (mark 80%). That passes. Scored again afterwards, with each polar cell's own permittivity: 20 changes are off by 24%, 26% and 26% of their mean size; the sign is right in 20, 19 and 20 of 20.", "1/ε with doping or alloying, in rutile, perovskites and MgO, where Al in rutile has only a sign, in r²SCAN+rVV10, PBEsol and the LDA: 7 changes are off by 132%, 122% and 136% of their mean size (mark 50%); the sign is right in 8, 5 and 7 of 10 (mark 80%). That misses. Scored again afterwards, with each polar cell's own permittivity: 7 changes are off by 62%, 72% and 63% of their mean size; the sign is right in 8, 6 and 7 of 10.", "Whether a crystal, alloy or strained film is ferroelectric when cold, in r²SCAN+rVV10, PBEsol and the LDA: it's right in 17, 15 and 17 of 19 (mark 80%). That passes.", "SrTiO₃'s permittivity between ±1 MV/cm at room temperature, from a fit that is probably extrapolated, and which of two directions in rutile a field lowers more, in r²SCAN+rVV10, PBEsol and the LDA: 1 value is off by 39%, 54% and 17%, or with signs 39%, 54% and 17% (mark 30%); the sign is right in 1, 1 and 1 of 1 (mark 100%). That misses.", "Undoped oxides' soft modes at room temperature, in r²SCAN+rVV10, PBEsol and the LDA: 11 values are off by a mean 17%, 27% and 15%, or with signs −14%, −27% and −9% (mark 15%). That misses.", "Undoped oxides' lattice constants at room temperature, in r²SCAN+rVV10, PBEsol and the LDA: 12 values are off by a mean 0.2%, 0.3% and 1.2%, or with signs −0.2%, −0.3% and −1.2% (mark 0.5%). That passes.", "Undoped oxides' optical permittivity, which for the first method is PBEsol's on its structure, in r²SCAN+rVV10, PBEsol and the LDA: 7 values are off by a mean 15%, 16% and 15%, or with signs 15%, 16% and 15% (mark 10%). That misses.", "Undoped oxides' gaps, mostly optical ones, in HSE06, the dielectric-dependent hybrid, r²SCAN+rVV10, PBEsol and the LDA: 18 values are off by a mean 8%, 6%, 29%, 42% and 40%, or with signs −2.6%, 3.0%, −29%, −42% and −40% (mark 10%); 11 changes are off by 38%, 20%, 38%, 48% and 43% of their mean size (mark 50%); the sign is right in 10, 11, 10, 9 and 10 of 11 (mark 80%). That passes.", "Undoped SrTiO₃ is slightly ferroelectric here in r²SCAN+rVV10 and PBEsol, but not in the LDA, so a change that undoes this can raise its permittivity. The real crystal isn't polar even when cold, because of its ions' quantum motion, which is left out here.", "A ferroelectric cell's permittivity is that of one frozen domain. So a dopant or strain that makes it more polar can lower it here, and yet raise it at room temperature, by bringing the Curie point nearer. No such permittivity has a check against measurements.", "A finer k-mesh moved a soft mode's force constant by up to 0.1 eV/Å² in rutile, anatase and SrTiO₃, which is about 3% of a permittivity of 100, and 30% of one of 1,000. Equivalent axes can differ by as much. Four cases were repeated whole on finer meshes, which moved their gaps by under 1%.", "In the first 63 repeats in Quantum ESPRESSO, with other potentials, PBEsol's 1/ε differed by a median 3%. Soft crystals differed more: KTaO₃'s permittivity was about 330 here and 2,500 there, and BaO's 109 and 75.", "A doped cell is one arrangement, and not an average over them. So the arrangement, and the cell's shape, can decide the sign of a change, and of a trend with the share.", "The learned potential slightly favours polar forms. Of the first 135 cells that were searched again from another seed, two ended lower, by 1 and 4 meV per formula unit. "], "doubts": ["Some of these results are doubtful; see the notes after them."], "principal_static_permittivities": {"PBEsol": [192, 256, 1230], "LDA": [133, 146, 179]}, "optical_permittivity_along_a_b_c": {"PBEsol": [5.87, 5.74, 5.81], "LDA": [5.89, 5.77, 5.85]}, "along a (the most polarisable axis in PBEsol)": {"static_permittivity's_numerical_range": {"PBEsol": [640, "no upper bound"], "LDA": [162, 211]}, "permittivity_between_fields_of_±1_MV_per_cm": {"PBEsol": 204, "LDA": 115}, "polarisation_gained_in_each_field_uC_per_cm2": {"PBEsol": [19.47, 16.52], "LDA": [10.1, 10.1]}, "energy_stored_in_each_field_J_per_cm3": {"PBEsol": [6.64, 6.55], "LDA": [4.25, 4.25]}}, "soft_mode_along_a_b_c_per_cm": {"PBEsol": [29, 70, 70], "LDA": [89, 102, 90]}, "its_share_of_the_ions'_permittivity": {"PBEsol": [0.83, 0.2, 0.14], "LDA": [0.53, 0.26, 0.16]}, "the_cell's_lowest_and_highest_optical_vibration_per_cm": {"PBEsol": [29, 860]}, "gap_eV": {"PBEsol": 1.4, "LDA": 1.29, "HSE06": 2.94, "dielectric-dependent hybrid": 2.96}, "dielectric-dependent_hybrid's_share_of_exact_exchange": 0.172, "space_group": {"r²SCAN+rVV10": "P1, with a polar distortion", "PBEsol": "P1, with a polar distortion", "LDA": "Pm, with a polar distortion"}, "a_b_c_A": {"PBEsol": [3.909, 3.881, 3.893], "LDA": [3.876, 3.842, 3.852]}, "angles_deg": {"PBEsol": [90.0, 90.0, 90.0], "LDA": [89.9, 90.0, 90.0]}, "volume_per_formula_unit_A3": {"PBEsol": 59.06, "LDA": 57.37}, "polarisation_of_the_ions'_shifts_by_formal_charges_uC_per_cm2": {"PBEsol": 5.5, "LDA": 4.6}, "changes": {"from": "perovskite SrTiO₃, stress-free", "the permittivity between fields of ±1 MV/cm along the most polarisable axis": {"PBEsol": -63.0, "LDA": -80.0, "methods_agree_on_the_sign": "yes"}, "the gap, in eV": {"PBEsol": -0.72, "LDA": -0.69, "HSE06": -0.55, "dielectric-dependent hybrid": -0.46, "methods_agree_on_the_sign": "yes"}}, "notes_on_the_results": {"doubts": ["In r²SCAN+rVV10 and PBEsol a vibration that carries a dipole is so soft that the static permittivity along a (the most polarisable axis in PBEsol) is uncertain by more than 20%.", "The functionals differ more than twofold on the static permittivity along a (the most polarisable axis in PBEsol).", "In r²SCAN+rVV10, PBEsol and the LDA the cell is polar, so its permittivity may be a frozen ferroelectric's, and far from that at room temperature.", "In r²SCAN+rVV10 a vibration is so flat that the space group, and the directions of any tilts or polarisation, aren't settled."]}, "run_times": ["a search with the learned potential PET-MAD (39 atoms): 463 s on 16 vCPUs (AMD EPYC).", "PBEsol relaxation in VASP, 2 runs (39 atoms): 495 to 621 s each on 32 vCPUs (Intel Xeon).", "PBEsol forces on displaced atoms in VASP, 13 runs (39 atoms): 1,069 to 2,208 s each on 32 vCPUs (AMD EPYC, Intel Xeon).", "r²SCAN+rVV10 relaxation in VASP, 2 runs (39 atoms): 1,277 to 1,492 s each on 32 vCPUs (AMD EPYC).", "PBEsol permittivity and Born charges by perturbation theory in VASP, 2 runs (39 atoms): 1,162 to 1,722 s each on 32 vCPUs (AMD EPYC).", "r²SCAN+rVV10 forces on displaced atoms in VASP, 7 runs (39 atoms): 921 to 2,119 s each on 32 vCPUs (AMD EPYC, Intel Xeon).", "r²SCAN+rVV10 forces on a crystal that slides across the grid in VASP, 2 runs (39 atoms): 578 to 1,645 s each on 16 vCPUs (AMD EPYC, Intel Xeon).", "r²SCAN+rVV10 relaxation under constant forces in VASP, 10 runs (39 atoms): 714 to 2,586 s each on 32 vCPUs (AMD EPYC, Intel Xeon).", "r²SCAN+rVV10 levels on a fine mesh in VASP (39 atoms): 915 s on 32 vCPUs (AMD EPYC).", "PBEsol relaxation under constant forces in VASP, 4 runs (39 atoms): 414 to 1,226 s each on 32 vCPUs (AMD EPYC).", "PBEsol levels on a fine mesh in VASP, 2 runs (39 atoms): 522 to 615 s each on 32 vCPUs (AMD EPYC, Intel Xeon).", "LDA relaxation in VASP (39 atoms): 913 s on 32 vCPUs (AMD EPYC).", "LDA forces on displaced atoms in VASP, 4 runs (39 atoms): 304 to 1,272 s each on 32 vCPUs (AMD EPYC).", "LDA permittivity and Born charges by perturbation theory in VASP (39 atoms): 1,746 s on 32 vCPUs (Intel Xeon).", "LDA relaxation under constant forces in VASP (39 atoms): 771 s on 32 vCPUs (AMD EPYC).", "LDA levels on a fine mesh in VASP (39 atoms): 742 s on 32 vCPUs (AMD EPYC).", "HSE06 single point in VASP (39 atoms): 1,157 s on 32 vCPUs (AMD EPYC).", "dielectric-dependent hybrid single point in VASP (39 atoms): 897 s on 32 vCPUs (Intel Xeon)."]}